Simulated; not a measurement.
{"formula": "V6MoAl", "space_group": "Amm2", "property": "Bader charges", "method": {"name": "r²SCAN, with Bader's analysis of the density", "program": "our DFT code", "known_error": "In our tests on over 100 crystals, our DFT code's and VASP's mean charges of an element differed by 0.01 e in the median, and by about 0.3 e at most, in perchlorates, where our DFT code's match a calculation with all the electrons."}, "notes": ["Sites are numbered by element in the order of the structure's list, and are given only where an element's atoms differ by 0.05 e or more.", "A Bader charge is not an oxidation state: in a salt it's usually smaller, and in an alloy it also counts how the atoms share the space.", "Our own script averages the atoms' charges, and gives any maximum of the density on a bond between two like atoms of a non-metal or metalloid to those atoms.", "Electrons between the atoms, as in an electride, count as an atom's unless the density has a maximum there."], "values": {"mean_charges_e": {"V": 0.21, "Mo": -1.06, "Al": -0.18}, "charges_of_unlike_sites_e": {"V1": 0.21, "V2": 0.1, "V3": 0.23, "V4": 0.24}, "mean_basin_volumes_Å3": {"V": 12.7, "Mo": 19.4, "Al": 14.1}}, "structure": {"cell": {"a": 4.213, "b": 6.076, "c": 8.563}, "sites": [["V", "2a", 0, 0, 0], ["V", "2b", 0.5, 0, 0.2548], ["V", "4d", 0, 0.2279, 0.2573], ["V", "4e", 0.5, 0.2494, 0.0078], ["Mo", "2a", 0, 0, 0.517], ["Al", "2b", 0.5, 0, 0.7596]], "relaxed_in": "r²SCAN", "starting_structure": "a calculated one from the Open Quantum Materials Database"}, "ground_state": {"method": "r²SCAN", "program": "our DFT code", "energy_above_hull_meV_per_atom": 49, "magnetic_order": "none"}, "run_times": {"this_property": ["Our DFT code, r²SCAN single point with Bader charges (8 atoms, 768 k-points): 59 s on 4 vCPUs (AMD EPYC)."]}}